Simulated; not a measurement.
{"material": "amorphous Al₀.₉Ga₀.₁O₀.₉₁N₀.₃₉ on GaN", "family": "amorphous insulators on GaN and silicon carbide", "design": {"channel": "GaN", "host": "Al", "guest": "Ga", "share": 0.1, "nitrogen": 0.3}, "what": "one periodic stack of amorphous Al₀.₉Ga₀.₁O₀.₉₁N₀.₃₉ and GaN(0001), with two interfaces", "formula": "Al54Ga126H18N146O60", "method": "Quenched from the melt with the learned potential PET-MAD, and partly relaxed in r²SCAN with the channel's inner planes held. The barriers use this stack's line-up, HSE06 edges for the channel, and dielectric-dependent PBE0 edges for the vibrating glass. The channel is two mirrored halves, whose backs are capped with hydrogen and face each other across a gap.", "check_against_measurements": {"summary": "Barriers for holes were compared with 18 photoemission values from three groups, mostly of simple oxides on GaN. A change of insulator within one group's values was 0.63 eV off, against 1.03 eV for predicting no change, but among the metal oxides alone it was hardly better than predicting no change. Barriers for electrons failed the same check (1.6 eV off, no better than no change), and oxynitrides, the interface's own dipole and the other properties are unchecked.", "properties": {"barrier for holes": {"bar": "missed, with an error in a change of 0.63 eV, where 0.5 was allowed and predicting no change gives 1.03", "least_change_taken_as_resolved": "0.65 eV"}}, "failed": {"barrier for electrons": "an error in a change of 1.63 eV, against a bar of 0.50 and 1.60 for predicting no change"}}, "known_limit": "Against 12 measured cases on GaN and SiC, ten of this method's conduction edges were within about 0.8 eV, as often high as low. MgO's was about 3 eV too low, and that of an oxide of Al and Ti 1.5 eV too high. So a change in the barrier for electrons between insulators was no better than predicting none.", "caveats": ["By our own rule, a cell is partly crystallised if its cations' strongest Bragg peak is over half a perfect crystal's. Glassy ones have 0.15 to 0.4 of it, and some lie between.", "The hybrid's gaps of these glasses can miss those of real films by about 2 eV either way. Silica's is 9.9 eV against a measured 8.9 (Afanas'ev and Stesmans, 2000), and MgO's barriers on GaN are 2.3 eV for holes and 0.1 for electrons, against a measured 1.2 and 2.8 (Supardan and colleagues, 2019)."], "against_photoemission": "This very pair wasn't compared. In the check's Al₂O₃ on GaN, the insulator's conduction edge over the channel's valence edge is 0.13 eV above the median of 3 series of measurements (whose values span 0.8 eV), and the barrier for holes is within 0.1 eV of the median of 2 series of measurements (whose values span 0.8 eV). Nitrogen moves the valence edge, and this design may miss by another amount.", "quench_ps": 13.8, "partly_crystallised": false, "strongest_bragg_peak_of_the_cations": 0.242, "barriers_ev": {"electrons": 1.613, "holes": 0.355}, "r2scan_gap_at_one_k_point_ev": 1.405, "largest_force_left_ev_angstrom": 0.055, "structure_from_learned_potential": {"lattice_angstrom": [[9.567, 5.524, 0.0], [-9.567, 5.524, 0.0], [0.0, 0.0, 46.152]], "sites_fractional": [["Ga", 0.0008, 0.5051, 0.6094], ["Ga", 0.1668, 0.8355, 0.608], ["Ga", 0.0075, 0.0028, 0.6051], ["Ga", 0.1703, 0.3352, 0.6082], ["Ga", 0.3318, 0.6687, 0.6118], ["Ga", 0.3344, 0.1694, 0.6068], ["Ga", 0.501, 0.5089, 0.6077], ["Ga", 0.6753, 0.8389, 0.6057], ["Ga", 0.4983, 0.9981, 0.6092], ["Ga", 0.6676, 0.3327, 0.6093], ["Ga", 0.8331, 0.6668, 0.6072], ["Ga", 0.8374, 0.1734, 0.6067], ["N", 0.1673, 0.6694, 0.595], ["N", 0.3358, 0.0011, 0.5939], ["N", 0.1709, 0.169, 0.5925], ["N", 0.3339, 0.5062, 0.5943], ["N", 0.5032, 0.8351, 0.5957], ["N", 0.5023, 0.3391, 0.5955], ["N", 0.6702, 0.6704, 0.5928], ["N", 0.841, 0.0081, 0.5931], ["N", 0.6647, 0.1646, 0.5947], ["N", 0.8322, 0.4991, 0.5943], ["N", 1.0, 0.8321, 0.5937], ["N", 0.0037, 0.3401, 0.5947], ["Ga", 0.167, 0.6666, 0.5525], ["Ga", 0.3338, 0.9998, 0.5517], ["Ga", 0.1676, 0.1676, 0.5509], ["Ga", 0.3334, 0.5015, 0.5522], ["Ga", 0.4994, 0.8331, 0.5525], ["Ga", 0.5007, 0.3345, 0.5523], ["Ga", 0.6671, 0.6668, 0.5511], ["Ga", 0.8344, 0.0013, 0.551], ["Ga", 0.6658, 0.166, 0.552], ["Ga", 0.8335, 0.4995, 0.552], ["Ga", 0.0, 0.8326, 0.5513], ["Ga", 0.0011, 0.335, 0.5521], ["N", 0.0, 0.5, 0.5378], ["N", 0.1667, 0.8333, 0.5378], ["N", 0.0, 0.0, 0.5378], ["N", 0.1667, 0.3333, 0.5378], ["N", 0.3333, 0.6667, 0.5378], ["N", 0.3333, 0.1667, 0.5378], ["N", 0.5, 0.5, 0.5378], ["N", 0.6667, 0.8333, 0.5378], ["N", 0.5, 0.0, 0.5378], ["N", 0.6667, 0.3333, 0.5378], ["N", 0.8333, 0.6667, 0.5378], ["N", 0.8333, 0.1667, 0.5378], ["Ga", 0.0, 0.5, 0.4954], ["Ga", 0.1667, 0.8333, 0.4954], ["Ga", 0.0, 0.0, 0.4954], ["Ga", 0.1667, 0.3333, 0.4954], ["Ga", 0.3333, 0.6667, 0.4954], ["Ga", 0.3333, 0.1667, 0.4954], ["Ga", 0.5, 0.5, 0.4954], ["Ga", 0.6667, 0.8333, 0.4954], ["Ga", 0.5, 0.0, 0.4954], ["Ga", 0.6667, 0.3333, 0.4954], ["Ga", 0.8333, 0.6667, 0.4954], ["Ga", 0.8333, 0.1667, 0.4954], ["N", 0.1667, 0.6667, 0.4815], ["N", 0.3333, 1.0, 0.4815], ["N", 0.1667, 0.1667, 0.4815], ["N", 0.3333, 0.5, 0.4815], ["N", 0.5, 0.8333, 0.4815], ["N", 0.5, 0.3333, 0.4815], ["N", 0.6667, 0.6667, 0.4815], ["N", 0.8333, 1.0, 0.4815], ["N", 0.6667, 0.1667, 0.4815], ["N", 0.8333, 0.5, 0.4815], ["N", 0.0, 0.8333, 0.4815], ["N", 1.0, 0.3333, 0.4815], ["Ga", 0.1667, 0.6667, 0.4391], ["Ga", 0.3333, 1.0, 0.4391], ["Ga", 0.1667, 0.1667, 0.4391], ["Ga", 0.3333, 0.5, 0.4391], ["Ga", 0.5, 0.8333, 0.4391], ["Ga", 0.5, 0.3333, 0.4391], ["Ga", 0.6667, 0.6667, 0.4391], ["Ga", 0.8333, 1.0, 0.4391], ["Ga", 0.6667, 0.1667, 0.4391], ["Ga", 0.8333, 0.5, 0.4391], ["Ga", 0.0, 0.8333, 0.4391], ["Ga", 1.0, 0.3333, 0.4391], ["N", 0.0, 0.5, 0.4252], ["N", 0.1667, 0.8333, 0.4252], ["N", 0.0, 0.0, 0.4252], ["N", 0.1667, 0.3333, 0.4252], ["N", 0.3333, 0.6667, 0.4252], ["N", 0.3333, 0.1667, 0.4252], ["N", 0.5, 0.5, 0.4252], ["N", 0.6667, 0.8333, 0.4252], ["N", 0.5, 0.0, 0.4252], ["N", 0.6667, 0.3333, 0.4252], ["N", 0.8333, 0.6667, 0.4252], ["N", 0.8333, 0.1667, 0.4252], ["Ga", 0.0, 0.5, 0.3828], ["Ga", 0.1667, 0.8333, 0.3828], ["Ga", 0.0, 0.0, 0.3828], ["Ga", 0.1667, 0.3333, 0.3828], ["Ga", 0.3333, 0.6667, 0.3828], ["Ga", 0.3333, 0.1667, 0.3828], ["Ga", 0.5, 0.5, 0.3828], ["Ga", 0.6667, 0.8333, 0.3828], ["Ga", 0.5, 0.0, 0.3828], ["Ga", 0.6667, 0.3333, 0.3828], ["Ga", 0.8333, 0.6667, 0.3828], ["Ga", 0.8333, 0.1667, 0.3828], ["N", 0.1667, 0.6667, 0.369], ["N", 0.3333, 1.0, 0.369], ["N", 0.1667, 0.1667, 0.369], ["N", 0.3333, 0.5, 0.369], ["N", 0.5, 0.8333, 0.369], ["N", 0.5, 0.3333, 0.369], ["N", 0.6667, 0.6667, 0.369], ["N", 0.8333, 1.0, 0.369], ["N", 0.6667, 0.1667, 0.369], ["N", 0.8333, 0.5, 0.369], ["N", 0.0, 0.8333, 0.369], ["N", 1.0, 0.3333, 0.369], ["H", 0.3333, 1.0, 0.3469], ["H", 0.1667, 0.1667, 0.3469], ["H", 0.3333, 0.5, 0.3469], ["H", 0.5, 0.8333, 0.3469], ["H", 0.6667, 0.6667, 0.3469], ["H", 0.6667, 0.1667, 0.3469], ["H", 0.8333, 0.5, 0.3469], ["H", 0.0, 0.8333, 0.3469], ["H", 1.0, 0.3333, 0.3469], ["Ga", 0.0019, 0.5083, 0.9991], ["Ga", 0.1775, 0.8395, 0.9985], ["Ga", 0.0037, 0.0042, 0.9988], ["Ga", 0.1713, 0.3409, 0.0003], ["Ga", 0.3408, 0.6706, 0.0007], ["Ga", 0.3385, 0.1675, 0.0008], ["Ga", 0.5011, 0.499, 0.0019], ["Ga", 0.6733, 0.8381, 0.0024], ["Ga", 0.5118, 0.007, 0.0024], ["Ga", 0.6699, 0.339, 0.9987], ["Ga", 0.8306, 0.6682, 1.0], ["Ga", 0.8412, 0.178, 0.0017], ["N", 0.1729, 0.6709, 0.0127], ["N", 0.3402, 0.0019, 0.0151], ["N", 0.1697, 0.1707, 0.0131], ["N", 0.3376, 0.5042, 0.0146], ["N", 0.5057, 0.8367, 0.0149], ["N", 0.504, 0.3347, 0.0147], ["N", 0.6666, 0.6686, 0.0147], ["N", 0.8404, 0.008, 0.0134], ["N", 0.6745, 0.1765, 0.0148], ["N", 0.8344, 0.5044, 0.0137], ["N", 0.0033, 0.8352, 0.0119], ["N", 0.0061, 0.3441, 0.0144], ["Ga", 0.1672, 0.6672, 0.0558], ["Ga", 0.3336, 0.9998, 0.0567], ["Ga", 0.1671, 0.1672, 0.0559], ["Ga", 0.3337, 0.5004, 0.0567], ["Ga", 0.5003, 0.8335, 0.057], ["Ga", 0.5009, 0.333, 0.0566], ["Ga", 0.6667, 0.6664, 0.0569], ["Ga", 0.8351, 0.0015, 0.0564], ["Ga", 0.6677, 0.1686, 0.0568], ["Ga", 0.8331, 0.5, 0.056], ["Ga", 0.0007, 0.8335, 0.0554], ["Ga", 0.0012, 0.3355, 0.0564], ["N", 0.0, 0.5, 0.0701], ["N", 0.1667, 0.8333, 0.0701], ["N", 0.0, 0.0, 0.0701], ["N", 0.1667, 0.3333, 0.0701], ["N", 0.3333, 0.6667, 0.0701], ["N", 0.3333, 0.1667, 0.0701], ["N", 0.5, 0.5, 0.0701], ["N", 0.6667, 0.8333, 0.0701], ["N", 0.5, 0.0, 0.0701], ["N", 0.6667, 0.3333, 0.0701], ["N", 0.8333, 0.6667, 0.0701], ["N", 0.8333, 0.1667, 0.0701], ["Ga", 0.0, 0.5, 0.1125], ["Ga", 0.1667, 0.8333, 0.1125], ["Ga", 0.0, 0.0, 0.1125], ["Ga", 0.1667, 0.3333, 0.1125], ["Ga", 0.3333, 0.6667, 0.1125], ["Ga", 0.3333, 0.1667, 0.1125], ["Ga", 0.5, 0.5, 0.1125], ["Ga", 0.6667, 0.8333, 0.1125], ["Ga", 0.5, 0.0, 0.1125], ["Ga", 0.6667, 0.3333, 0.1125], ["Ga", 0.8333, 0.6667, 0.1125], ["Ga", 0.8333, 0.1667, 0.1125], ["N", 0.1667, 0.6667, 0.1264], ["N", 0.3333, 1.0, 0.1264], ["N", 0.1667, 0.1667, 0.1264], ["N", 0.3333, 0.5, 0.1264], ["N", 0.5, 0.8333, 0.1264], ["N", 0.5, 0.3333, 0.1264], ["N", 0.6667, 0.6667, 0.1264], ["N", 0.8333, 1.0, 0.1264], ["N", 0.6667, 0.1667, 0.1264], ["N", 0.8333, 0.5, 0.1264], ["N", 0.0, 0.8333, 0.1264], ["N", 1.0, 0.3333, 0.1264], ["Ga", 0.1667, 0.6667, 0.1688], ["Ga", 0.3333, 1.0, 0.1688], ["Ga", 0.1667, 0.1667, 0.1688], ["Ga", 0.3333, 0.5, 0.1688], ["Ga", 0.5, 0.8333, 0.1688], ["Ga", 0.5, 0.3333, 0.1688], ["Ga", 0.6667, 0.6667, 0.1688], ["Ga", 0.8333, 1.0, 0.1688], ["Ga", 0.6667, 0.1667, 0.1688], ["Ga", 0.8333, 0.5, 0.1688], ["Ga", 0.0, 0.8333, 0.1688], ["Ga", 1.0, 0.3333, 0.1688], ["N", 0.0, 0.5, 0.1827], ["N", 0.1667, 0.8333, 0.1827], ["N", 0.0, 0.0, 0.1827], ["N", 0.1667, 0.3333, 0.1827], ["N", 0.3333, 0.6667, 0.1827], ["N", 0.3333, 0.1667, 0.1827], ["N", 0.5, 0.5, 0.1827], ["N", 0.6667, 0.8333, 0.1827], ["N", 0.5, 0.0, 0.1827], ["N", 0.6667, 0.3333, 0.1827], ["N", 0.8333, 0.6667, 0.1827], ["N", 0.8333, 0.1667, 0.1827], ["Ga", 0.0, 0.5, 0.2251], ["Ga", 0.1667, 0.8333, 0.2251], ["Ga", 0.0, 0.0, 0.2251], ["Ga", 0.1667, 0.3333, 0.2251], ["Ga", 0.3333, 0.6667, 0.2251], ["Ga", 0.3333, 0.1667, 0.2251], ["Ga", 0.5, 0.5, 0.2251], ["Ga", 0.6667, 0.8333, 0.2251], ["Ga", 0.5, 0.0, 0.2251], ["Ga", 0.6667, 0.3333, 0.2251], ["Ga", 0.8333, 0.6667, 0.2251], ["Ga", 0.8333, 0.1667, 0.2251], ["N", 0.1667, 0.6667, 0.239], ["N", 0.3333, 1.0, 0.239], ["N", 0.1667, 0.1667, 0.239], ["N", 0.3333, 0.5, 0.239], ["N", 0.5, 0.8333, 0.239], ["N", 0.5, 0.3333, 0.239], ["N", 0.6667, 0.6667, 0.239], ["N", 0.8333, 1.0, 0.239], ["N", 0.6667, 0.1667, 0.239], ["N", 0.8333, 0.5, 0.239], ["N", 0.0, 0.8333, 0.239], ["N", 1.0, 0.3333, 0.239], ["H", 0.3333, 1.0, 0.2611], ["H", 0.1667, 0.1667, 0.2611], ["H", 0.3333, 0.5, 0.2611], ["H", 0.5, 0.8333, 0.2611], ["H", 0.6667, 0.6667, 0.2611], ["H", 0.6667, 0.1667, 0.2611], ["H", 0.8333, 0.5, 0.2611], ["H", 0.0, 0.8333, 0.2611], ["H", 1.0, 0.3333, 0.2611], ["O", 0.2871, 0.4577, 0.9082], ["Al", 0.0364, 0.4928, 0.6843], ["Al", 0.9863, 0.9196, 0.8099], ["Al", 0.876, 0.0238, 0.6581], ["O", 0.9467, 0.683, 0.9217], ["N", 0.9537, 0.9841, 0.8459], ["Ga", 0.2905, 0.755, 0.8723], ["Al", 0.7164, 0.1749, 0.7901], ["Al", 0.3132, 0.1111, 0.7192], ["N", 0.6532, 0.9424, 0.7466], ["O", 0.2775, 0.9471, 0.798], ["N", 0.4393, 0.5595, 0.8109], ["O", 0.4734, 0.4431, 0.7439], ["O", 0.0763, 0.3667, 0.6946], ["Al", 0.5574, 0.0196, 0.888], ["Al", 0.4176, 0.6063, 0.6707], ["Al", 0.1266, 0.4702, 0.7761], ["O", 0.5656, 0.6594, 0.9184], ["N", 0.5458, 0.0133, 0.9612], ["Al", 0.5345, 0.8497, 0.9472], ["Al", 0.8173, 0.5218, 0.9406], ["O", 0.4051, 0.8555, 0.7022], ["Al", 0.2878, 0.819, 0.669], ["N", 0.9533, 0.075, 0.7498], ["N", 0.8543, 0.4252, 0.6982], ["N", 0.8162, 0.8606, 0.9064], ["Al", 0.8548, 0.4129, 0.7391], ["O", 0.0173, 0.0022, 0.9577], ["Al", 0.5822, 0.7649, 0.7312], ["Al", 0.4859, 0.3166, 0.9452], ["O", 0.8068, 0.5481, 0.7499], ["Al", 0.1467, 0.1331, 0.8427], ["Al", 0.3607, 0.3868, 0.883], ["Al", 0.9369, 0.3733, 0.8327], ["O", 0.6792, 0.8397, 0.9617], ["Al", 0.1745, 0.0129, 0.9455], ["Al", 0.4936, 0.1727, 0.6637], ["N", 0.6721, 0.0899, 0.6978], ["O", 0.7096, 0.162, 0.9083], ["Ga", 0.3962, 0.5446, 0.9396], ["O", 0.3855, 0.6874, 0.9599], ["O", 0.1725, 0.8592, 0.6481], ["O", 0.2409, 0.95, 0.6967], ["N", 0.221, 0.3736, 0.7652], ["Al", 0.1038, 0.8002, 0.7152], ["O", 0.6751, 0.9726, 0.867], ["O", 0.2197, 0.2852, 0.8619], ["Al", 0.6365, 0.8147, 0.8893], ["O", 0.97, 0.5111, 0.6493], ["N", 0.1665, 0.1307, 0.698], ["O", 0.3853, 0.6526, 0.7387], ["Al", 0.8182, 0.0981, 0.7255], ["N", 0.9519, 0.8147, 0.7148], ["Al", 0.1664, 0.7742, 0.7856], ["Al", 0.1839, 0.3003, 0.6824], ["N", 0.9015, 0.2309, 0.8552], ["Al", 0.9515, 0.6052, 0.8873], ["O", 0.7714, 0.6392, 0.9605], ["Al", 0.6068, 0.39, 0.8825], ["Al", 0.8602, 0.8311, 0.8694], ["O", 0.8066, 0.6465, 0.6476], ["Ga", 0.4084, 0.4225, 0.7841], ["Al", 0.1016, 0.7031, 0.9367], ["O", 0.4798, 0.9969, 0.6531], ["O", 0.4399, 0.0781, 0.7426], ["O", 0.9494, 0.5221, 0.8509], ["Al", 0.7981, 0.4962, 0.6662], ["O", 0.0214, 0.0091, 0.6461], ["N", 0.3486, 0.1494, 0.96], ["O", 0.8435, 0.1604, 0.6474], ["O", 0.965, 0.1557, 0.9162], ["O", 0.5248, 0.5729, 0.6461], ["O", 0.2563, 0.1284, 0.7552], ["Al", 0.6101, 0.3033, 0.818], ["O", 0.6845, 0.5554, 0.6932], ["Ga", 0.5017, 0.4158, 0.7043], ["N", 0.5826, 0.754, 0.6906], ["O", 0.7684, 0.4704, 0.9013], ["O", 0.7935, 0.3441, 0.8087], ["O", 0.5243, 0.4751, 0.8644], ["Al", 0.1679, 0.5061, 0.8918], ["O", 0.4641, 0.2964, 0.7957], ["N", 0.3904, 0.9399, 0.8637], ["N", 0.9935, 0.7494, 0.8006], ["O", 0.1921, 0.79, 0.7471], ["Al", 0.5819, 0.5942, 0.8352], ["O", 0.693, 0.7058, 0.7466], ["O", 0.4345, 0.0628, 0.9105], ["O", 0.3359, 0.1435, 0.6471], ["Al", 0.7921, 0.966, 0.7731], ["O", 0.2771, 0.0808, 0.8483], ["Al", 0.3941, 0.1157, 0.7774], ["O", 0.6785, 0.744, 0.8574], ["O", 0.4683, 0.2354, 0.6982], ["Al", 0.2774, 0.5612, 0.8214], ["O", 0.9217, 0.7171, 0.8634], ["Al", 0.8987, 0.6259, 0.8304], ["Al", 0.1293, 0.177, 0.7672], ["Al", 0.8798, 0.2231, 0.8926], ["Al", 0.5935, 0.0763, 0.7346], ["Ga", 0.7728, 0.2481, 0.6746], ["Al", 0.2885, 0.7297, 0.7268], ["Al", 0.6915, 0.1878, 0.9457], ["O", 0.8557, 0.2245, 0.9617], ["Al", 0.0163, 0.2967, 0.9409], ["Al", 0.2934, 0.0292, 0.8846], ["N", 0.6663, 0.3407, 0.9559], ["N", 0.21, 0.8654, 0.9571], ["Ga", 0.8029, 0.6702, 0.7797], ["O", 0.0907, 0.4155, 0.8126], ["N", 0.3311, 0.6904, 0.6525], ["O", 0.4664, 0.4548, 0.962], ["N", 0.665, 0.3162, 0.651], ["Al", 0.5606, 0.9129, 0.6814], ["O", 0.4613, 0.3326, 0.9077], ["O", 0.1479, 0.6745, 0.6978], ["Al", 0.7896, 0.6581, 0.7234], ["O", 0.5983, 0.2801, 0.8555], ["Al", 0.6843, 0.696, 0.6643], ["O", 0.2282, 0.653, 0.7931], ["O", 0.7831, 0.0651, 0.8036], ["N", 0.3543, 0.4506, 0.6951], ["O", 0.1921, 0.3194, 0.6456], ["N", 0.1512, 0.6643, 0.9012], ["O", 0.7366, 0.8617, 0.6449], ["Al", 0.9967, 0.0023, 0.7163], ["Al", 0.3923, 0.0128, 0.947], ["N", 0.538, 0.1204, 0.8038], ["O", 0.9864, 0.5491, 0.9599], ["Al", 0.9836, 0.0091, 0.9169], ["O", 0.5235, 0.864, 0.9094], ["O", 0.8209, 0.8446, 0.7925], ["O", 0.718, 0.5622, 0.817], ["O", 0.1667, 0.3734, 0.9614], ["Al", 0.388, 0.0199, 0.829], ["Al", 0.3309, 0.4703, 0.7338], ["Al", 0.7296, 0.7431, 0.9374], ["N", 0.7602, 0.2231, 0.7509], ["Al", 0.8228, 0.0556, 0.8416], ["O", 0.0029, 0.3889, 0.9097], ["O", 0.8757, 0.0283, 0.6956], ["N", 0.2732, 0.5916, 0.8593], ["Al", 0.1727, 0.0201, 0.6656], ["N", 0.148, 0.0135, 0.9067], ["O", 0.0292, 0.4911, 0.7505], ["O", 0.1145, 0.1024, 0.803]]}, "structure_after_r2scan": {"lattice_angstrom": [[9.567, 5.524, 0.0], [-9.567, 5.524, 0.0], [0.0, 0.0, 46.152]], "sites_fractional": [["Ga", 0.9973, 0.5013, 0.6097], ["Ga", 0.164, 0.8322, 0.6076], ["Ga", 0.0038, 0.9991, 0.6051], ["Ga", 0.1668, 0.3312, 0.6079], ["Ga", 0.3297, 0.6659, 0.6117], ["Ga", 0.3304, 0.1654, 0.6068], ["Ga", 0.4976, 0.5048, 0.6074], ["Ga", 0.6718, 0.8348, 0.6056], ["Ga", 0.495, 0.9947, 0.6093], ["Ga", 0.6639, 0.3282, 0.6092], ["Ga", 0.8298, 0.6628, 0.6074], ["Ga", 0.834, 0.1693, 0.6068], ["N", 0.1644, 0.6657, 0.5949], ["N", 0.3333, 0.9982, 0.5937], ["N", 0.1676, 0.1652, 0.5924], ["N", 0.3309, 0.5026, 0.5942], ["N", 0.5009, 0.8327, 0.5954], ["N", 0.499, 0.3353, 0.5953], ["N", 0.6674, 0.6669, 0.5927], ["N", 0.8378, 0.0042, 0.593], ["N", 0.6622, 0.1611, 0.5946], ["N", 0.8293, 0.4956, 0.5943], ["N", 0.9967, 0.8285, 0.5936], ["N", 0.0003, 0.3366, 0.5947], ["Ga", 0.1666, 0.6661, 0.5526], ["Ga", 0.3337, 0.9996, 0.5517], ["Ga", 0.1674, 0.1672, 0.551], ["Ga", 0.333, 0.5011, 0.5523], ["Ga", 0.4992, 0.833, 0.5525], ["Ga", 0.5003, 0.3342, 0.5523], ["Ga", 0.667, 0.6664, 0.5512], ["Ga", 0.8341, 0.001, 0.5511], ["Ga", 0.6655, 0.1656, 0.5521], ["Ga", 0.8331, 0.4993, 0.5521], ["Ga", 0.9996, 0.8321, 0.5514], ["Ga", 0.0007, 0.3347, 0.5522], ["N", 0.0, 0.5, 0.5378], ["N", 0.1667, 0.8333, 0.5378], ["N", 0.0, 0.0, 0.5378], ["N", 0.1667, 0.3333, 0.5378], ["N", 0.3333, 0.6667, 0.5378], ["N", 0.3333, 0.1667, 0.5378], ["N", 0.5, 0.5, 0.5378], ["N", 0.6667, 0.8333, 0.5378], ["N", 0.5, 0.0, 0.5378], ["N", 0.6667, 0.3333, 0.5378], ["N", 0.8333, 0.6667, 0.5378], ["N", 0.8333, 0.1667, 0.5378], ["Ga", 0.0, 0.5, 0.4954], ["Ga", 0.1667, 0.8333, 0.4954], ["Ga", 0.0, 0.0, 0.4954], ["Ga", 0.1667, 0.3333, 0.4954], ["Ga", 0.3333, 0.6667, 0.4954], ["Ga", 0.3333, 0.1667, 0.4954], ["Ga", 0.5, 0.5, 0.4954], ["Ga", 0.6667, 0.8333, 0.4954], ["Ga", 0.5, 0.0, 0.4954], ["Ga", 0.6667, 0.3333, 0.4954], ["Ga", 0.8333, 0.6667, 0.4954], ["Ga", 0.8333, 0.1667, 0.4954], ["N", 0.1667, 0.6667, 0.4815], ["N", 0.3333, 1.0, 0.4815], ["N", 0.1667, 0.1667, 0.4815], ["N", 0.3333, 0.5, 0.4815], ["N", 0.5, 0.8333, 0.4815], ["N", 0.5, 0.3333, 0.4815], ["N", 0.6667, 0.6667, 0.4815], ["N", 0.8333, 1.0, 0.4815], ["N", 0.6667, 0.1667, 0.4815], ["N", 0.8333, 0.5, 0.4815], ["N", 0.0, 0.8333, 0.4815], ["N", 1.0, 0.3333, 0.4815], ["Ga", 0.1667, 0.6667, 0.4391], ["Ga", 0.3333, 1.0, 0.4391], ["Ga", 0.1667, 0.1667, 0.4391], ["Ga", 0.3333, 0.5, 0.4391], ["Ga", 0.5, 0.8333, 0.4391], ["Ga", 0.5, 0.3333, 0.4391], ["Ga", 0.6667, 0.6667, 0.4391], ["Ga", 0.8333, 1.0, 0.4391], ["Ga", 0.6667, 0.1667, 0.4391], ["Ga", 0.8333, 0.5, 0.4391], ["Ga", 0.0, 0.8333, 0.4391], ["Ga", 1.0, 0.3333, 0.4391], ["N", 0.0, 0.5, 0.4252], ["N", 0.1667, 0.8333, 0.4252], ["N", 0.0, 0.0, 0.4252], ["N", 0.1667, 0.3333, 0.4252], ["N", 0.3333, 0.6667, 0.4252], ["N", 0.3333, 0.1667, 0.4252], ["N", 0.5, 0.5, 0.4252], ["N", 0.6667, 0.8333, 0.4252], ["N", 0.5, 0.0, 0.4252], ["N", 0.6667, 0.3333, 0.4252], ["N", 0.8333, 0.6667, 0.4252], ["N", 0.8333, 0.1667, 0.4252], ["Ga", 0.0, 0.5, 0.3828], ["Ga", 0.1667, 0.8333, 0.3828], ["Ga", 0.0, 0.0, 0.3828], ["Ga", 0.1667, 0.3333, 0.3828], ["Ga", 0.3333, 0.6667, 0.3828], ["Ga", 0.3333, 0.1667, 0.3828], ["Ga", 0.5, 0.5, 0.3828], ["Ga", 0.6667, 0.8333, 0.3828], ["Ga", 0.5, 0.0, 0.3828], ["Ga", 0.6667, 0.3333, 0.3828], ["Ga", 0.8333, 0.6667, 0.3828], ["Ga", 0.8333, 0.1667, 0.3828], ["N", 0.1667, 0.6667, 0.369], ["N", 0.3333, 1.0, 0.369], ["N", 0.1667, 0.1667, 0.369], ["N", 0.3333, 0.5, 0.369], ["N", 0.5, 0.8333, 0.369], ["N", 0.5, 0.3333, 0.369], ["N", 0.6667, 0.6667, 0.369], ["N", 0.8333, 1.0, 0.369], ["N", 0.6667, 0.1667, 0.369], ["N", 0.8333, 0.5, 0.369], ["N", 0.0, 0.8333, 0.369], ["N", 1.0, 0.3333, 0.369], ["H", 0.3333, 1.0, 0.3469], ["H", 0.1667, 0.1667, 0.3469], ["H", 0.3333, 0.5, 0.3469], ["H", 0.5, 0.8333, 0.3469], ["H", 0.6667, 0.6667, 0.3469], ["H", 0.6667, 0.1667, 0.3469], ["H", 0.8333, 0.5, 0.3469], ["H", 0.0, 0.8333, 0.3469], ["H", 1.0, 0.3333, 0.3469], ["Ga", 0.9972, 0.5037, 0.9987], ["Ga", 0.1724, 0.8341, 0.9981], ["Ga", 0.9992, 0.9994, 0.9985], ["Ga", 0.1663, 0.336, 0.9999], ["Ga", 0.3361, 0.6655, 0.0006], ["Ga", 0.3333, 0.1618, 0.0003], ["Ga", 0.4965, 0.4939, 0.0014], ["Ga", 0.6689, 0.8334, 0.002], ["Ga", 0.5068, 0.0016, 0.002], ["Ga", 0.6651, 0.3337, 0.9983], ["Ga", 0.8257, 0.663, 0.9995], ["Ga", 0.8367, 0.1736, 0.0013], ["N", 0.1685, 0.6662, 0.0127], ["N", 0.3356, 0.9968, 0.015], ["N", 0.1655, 0.1664, 0.0129], ["N", 0.3332, 0.4994, 0.0144], ["N", 0.5016, 0.8319, 0.0149], ["N", 0.4995, 0.3299, 0.0144], ["N", 0.6624, 0.664, 0.0146], ["N", 0.8362, 0.0038, 0.0132], ["N", 0.6702, 0.1715, 0.0146], ["N", 0.83, 0.4998, 0.0136], ["N", 0.9987, 0.8306, 0.0119], ["N", 0.0017, 0.3399, 0.0142], ["Ga", 0.1667, 0.6668, 0.0556], ["Ga", 0.3333, 0.9994, 0.0565], ["Ga", 0.1667, 0.1668, 0.0557], ["Ga", 0.3332, 0.5, 0.0565], ["Ga", 0.4999, 0.8331, 0.0568], ["Ga", 0.5004, 0.3325, 0.0563], ["Ga", 0.6662, 0.6659, 0.0566], ["Ga", 0.8346, 0.0011, 0.0562], ["Ga", 0.6672, 0.1682, 0.0565], ["Ga", 0.8326, 0.4996, 0.0558], ["Ga", 0.0001, 0.8328, 0.0552], ["Ga", 0.0007, 0.3351, 0.0562], ["N", 0.0, 0.5, 0.0701], ["N", 0.1667, 0.8333, 0.0701], ["N", 0.0, 0.0, 0.0701], ["N", 0.1667, 0.3333, 0.0701], ["N", 0.3333, 0.6667, 0.0701], ["N", 0.3333, 0.1667, 0.0701], ["N", 0.5, 0.5, 0.0701], ["N", 0.6667, 0.8333, 0.0701], ["N", 0.5, 0.0, 0.0701], ["N", 0.6667, 0.3333, 0.0701], ["N", 0.8333, 0.6667, 0.0701], ["N", 0.8333, 0.1667, 0.0701], ["Ga", 0.0, 0.5, 0.1125], ["Ga", 0.1667, 0.8333, 0.1125], ["Ga", 0.0, 0.0, 0.1125], ["Ga", 0.1667, 0.3333, 0.1125], ["Ga", 0.3333, 0.6667, 0.1125], ["Ga", 0.3333, 0.1667, 0.1125], ["Ga", 0.5, 0.5, 0.1125], ["Ga", 0.6667, 0.8333, 0.1125], ["Ga", 0.5, 0.0, 0.1125], ["Ga", 0.6667, 0.3333, 0.1125], ["Ga", 0.8333, 0.6667, 0.1125], ["Ga", 0.8333, 0.1667, 0.1125], ["N", 0.1667, 0.6667, 0.1264], ["N", 0.3333, 1.0, 0.1264], ["N", 0.1667, 0.1667, 0.1264], ["N", 0.3333, 0.5, 0.1264], ["N", 0.5, 0.8333, 0.1264], ["N", 0.5, 0.3333, 0.1264], ["N", 0.6667, 0.6667, 0.1264], ["N", 0.8333, 1.0, 0.1264], ["N", 0.6667, 0.1667, 0.1264], ["N", 0.8333, 0.5, 0.1264], ["N", 0.0, 0.8333, 0.1264], ["N", 1.0, 0.3333, 0.1264], ["Ga", 0.1667, 0.6667, 0.1688], ["Ga", 0.3333, 1.0, 0.1688], ["Ga", 0.1667, 0.1667, 0.1688], ["Ga", 0.3333, 0.5, 0.1688], ["Ga", 0.5, 0.8333, 0.1688], ["Ga", 0.5, 0.3333, 0.1688], ["Ga", 0.6667, 0.6667, 0.1688], ["Ga", 0.8333, 1.0, 0.1688], ["Ga", 0.6667, 0.1667, 0.1688], ["Ga", 0.8333, 0.5, 0.1688], ["Ga", 0.0, 0.8333, 0.1688], ["Ga", 1.0, 0.3333, 0.1688], ["N", 0.0, 0.5, 0.1827], ["N", 0.1667, 0.8333, 0.1827], ["N", 0.0, 0.0, 0.1827], ["N", 0.1667, 0.3333, 0.1827], ["N", 0.3333, 0.6667, 0.1827], ["N", 0.3333, 0.1667, 0.1827], ["N", 0.5, 0.5, 0.1827], ["N", 0.6667, 0.8333, 0.1827], ["N", 0.5, 0.0, 0.1827], ["N", 0.6667, 0.3333, 0.1827], ["N", 0.8333, 0.6667, 0.1827], ["N", 0.8333, 0.1667, 0.1827], ["Ga", 0.0, 0.5, 0.2251], ["Ga", 0.1667, 0.8333, 0.2251], ["Ga", 0.0, 0.0, 0.2251], ["Ga", 0.1667, 0.3333, 0.2251], ["Ga", 0.3333, 0.6667, 0.2251], ["Ga", 0.3333, 0.1667, 0.2251], ["Ga", 0.5, 0.5, 0.2251], ["Ga", 0.6667, 0.8333, 0.2251], ["Ga", 0.5, 0.0, 0.2251], ["Ga", 0.6667, 0.3333, 0.2251], ["Ga", 0.8333, 0.6667, 0.2251], ["Ga", 0.8333, 0.1667, 0.2251], ["N", 0.1667, 0.6667, 0.239], ["N", 0.3333, 1.0, 0.239], ["N", 0.1667, 0.1667, 0.239], ["N", 0.3333, 0.5, 0.239], ["N", 0.5, 0.8333, 0.239], ["N", 0.5, 0.3333, 0.239], ["N", 0.6667, 0.6667, 0.239], ["N", 0.8333, 1.0, 0.239], ["N", 0.6667, 0.1667, 0.239], ["N", 0.8333, 0.5, 0.239], ["N", 0.0, 0.8333, 0.239], ["N", 1.0, 0.3333, 0.239], ["H", 0.3333, 1.0, 0.2611], ["H", 0.1667, 0.1667, 0.2611], ["H", 0.3333, 0.5, 0.2611], ["H", 0.5, 0.8333, 0.2611], ["H", 0.6667, 0.6667, 0.2611], ["H", 0.6667, 0.1667, 0.2611], ["H", 0.8333, 0.5, 0.2611], ["H", 0.0, 0.8333, 0.2611], ["H", 1.0, 0.3333, 0.2611], ["O", 0.273, 0.4447, 0.908], ["Al", 0.0234, 0.4802, 0.6847], ["Al", 0.9706, 0.902, 0.8097], ["Al", 0.8665, 0.0139, 0.6583], ["O", 0.9336, 0.6702, 0.9212], ["N", 0.9381, 0.9675, 0.8457], ["Ga", 0.2774, 0.7416, 0.8715], ["Al", 0.7015, 0.159, 0.7897], ["Al", 0.3016, 0.0989, 0.719], ["N", 0.6391, 0.9263, 0.7463], ["O", 0.2615, 0.9313, 0.7976], ["N", 0.4243, 0.5438, 0.8103], ["O", 0.4582, 0.4273, 0.7439], ["O", 0.0649, 0.3545, 0.6941], ["Al", 0.544, 0.0049, 0.8874], ["Al", 0.4077, 0.5948, 0.6707], ["Al", 0.1109, 0.4535, 0.7759], ["O", 0.5527, 0.6465, 0.9186], ["N", 0.5372, 0.0037, 0.9609], ["Al", 0.5243, 0.8384, 0.9469], ["Al", 0.8059, 0.5108, 0.9401], ["O", 0.3942, 0.8432, 0.702], ["Al", 0.277, 0.8095, 0.6693], ["N", 0.9389, 0.0584, 0.7497], ["N", 0.8413, 0.4116, 0.6981], ["N", 0.8029, 0.8471, 0.906], ["Al", 0.8395, 0.3962, 0.7392], ["O", 0.0088, 0.9921, 0.9577], ["Al", 0.5691, 0.749, 0.7312], ["Al", 0.4757, 0.3067, 0.9449], ["O", 0.7915, 0.5318, 0.7497], ["Al", 0.1304, 0.1171, 0.8426], ["Al", 0.3447, 0.3715, 0.8828], ["Al", 0.9217, 0.3565, 0.8324], ["O", 0.6694, 0.8294, 0.9615], ["Al", 0.1651, 0.0025, 0.9448], ["Al", 0.4835, 0.163, 0.6635], ["N", 0.6597, 0.0746, 0.6974], ["O", 0.6973, 0.1471, 0.908], ["Ga", 0.382, 0.5311, 0.9394], ["O", 0.3763, 0.6771, 0.96], ["O", 0.1651, 0.851, 0.6475], ["O", 0.2295, 0.9371, 0.6962], ["N", 0.205, 0.3569, 0.7647], ["Al", 0.0923, 0.7877, 0.715], ["O", 0.6591, 0.9553, 0.8665], ["O", 0.2041, 0.2705, 0.8615], ["Al", 0.6216, 0.7993, 0.889], ["O", 0.9618, 0.5016, 0.6493], ["N", 0.1551, 0.1187, 0.6977], ["O", 0.3716, 0.6377, 0.7382], ["Al", 0.8037, 0.0817, 0.7255], ["N", 0.94, 0.8014, 0.714], ["Al", 0.1514, 0.7578, 0.7854], ["Al", 0.1732, 0.289, 0.6821], ["N", 0.8868, 0.2139, 0.8548], ["Al", 0.9371, 0.5905, 0.8868], ["O", 0.7606, 0.6283, 0.9605], ["Al", 0.5914, 0.375, 0.8821], ["Al", 0.8441, 0.8145, 0.8689], ["O", 0.7969, 0.6363, 0.6475], ["Ga", 0.3923, 0.4054, 0.7839], ["Al", 0.0898, 0.6922, 0.9358], ["O", 0.4711, 0.9897, 0.6525], ["O", 0.4266, 0.064, 0.7421], ["O", 0.9339, 0.5049, 0.8509], ["Al", 0.7866, 0.4852, 0.6665], ["O", 0.0125, 0.0003, 0.6458], ["N", 0.3396, 0.1387, 0.9597], ["O", 0.8352, 0.1507, 0.6472], ["O", 0.9535, 0.1423, 0.916], ["O", 0.516, 0.5629, 0.6458], ["O", 0.2416, 0.1127, 0.7548], ["Al", 0.5934, 0.2855, 0.8177], ["O", 0.6735, 0.543, 0.6929], ["Ga", 0.4905, 0.4037, 0.7046], ["N", 0.5719, 0.7401, 0.6905], ["O", 0.753, 0.4569, 0.9011], ["O", 0.7777, 0.3282, 0.8085], ["O", 0.5075, 0.4585, 0.8641], ["Al", 0.154, 0.4933, 0.8911], ["O", 0.449, 0.2795, 0.7952], ["N", 0.3773, 0.9269, 0.8632], ["N", 0.9771, 0.7311, 0.8001], ["O", 0.1793, 0.7757, 0.7468], ["Al", 0.5653, 0.5773, 0.8349], ["O", 0.6797, 0.689, 0.7464], ["O", 0.4225, 0.0495, 0.9101], ["O", 0.3263, 0.1348, 0.6468], ["Al", 0.7773, 0.9497, 0.773], ["O", 0.2606, 0.0647, 0.848], ["Al", 0.3797, 0.0999, 0.777], ["O", 0.6621, 0.7262, 0.8574], ["O", 0.4571, 0.2235, 0.698], ["Al", 0.2636, 0.5463, 0.821], ["O", 0.9042, 0.6995, 0.8628], ["Al", 0.882, 0.6069, 0.83], ["Al", 0.1144, 0.1604, 0.7672], ["Al", 0.8672, 0.2083, 0.8921], ["Al", 0.579, 0.0597, 0.7343], ["Ga", 0.7605, 0.2347, 0.675], ["Al", 0.2777, 0.7176, 0.7266], ["Al", 0.6822, 0.1773, 0.9452], ["O", 0.8469, 0.2151, 0.9613], ["Al", 0.0069, 0.2852, 0.9402], ["Al", 0.2811, 0.0153, 0.8842], ["N", 0.6563, 0.33, 0.9556], ["N", 0.2005, 0.855, 0.9566], ["Ga", 0.785, 0.6524, 0.7797], ["O", 0.0759, 0.4001, 0.8124], ["N", 0.3303, 0.6882, 0.6523], ["O", 0.4556, 0.444, 0.9619], ["N", 0.6559, 0.3057, 0.6507], ["Al", 0.548, 0.8971, 0.6809], ["O", 0.4473, 0.3195, 0.9077], ["O", 0.1373, 0.6628, 0.6974], ["Al", 0.7781, 0.6443, 0.7233], ["O", 0.5816, 0.2637, 0.8553], ["Al", 0.6743, 0.6854, 0.6645], ["O", 0.2138, 0.6372, 0.7927], ["O", 0.768, 0.0495, 0.8033], ["N", 0.3435, 0.4383, 0.6948], ["O", 0.183, 0.3106, 0.6452], ["N", 0.1365, 0.6506, 0.9004], ["O", 0.7272, 0.8523, 0.6448], ["Al", 0.9854, 0.9895, 0.7162], ["Al", 0.3828, 0.002, 0.9466], ["N", 0.5227, 0.1035, 0.8033], ["O", 0.9765, 0.5399, 0.9597], ["Al", 0.9718, 0.9953, 0.9163], ["O", 0.5106, 0.8507, 0.9093], ["O", 0.805, 0.8276, 0.7925], ["O", 0.7014, 0.5447, 0.8167], ["O", 0.1578, 0.3634, 0.9609], ["Al", 0.3721, 0.005, 0.8285], ["Al", 0.3162, 0.4548, 0.7336], ["Al", 0.7175, 0.7311, 0.9371], ["N", 0.7458, 0.2066, 0.7505], ["Al", 0.8072, 0.0389, 0.8412], ["O", 0.9897, 0.3752, 0.9092], ["O", 0.8641, 0.0148, 0.6956], ["N", 0.2602, 0.5782, 0.8588], ["Al", 0.1632, 0.01, 0.6655], ["N", 0.1361, 0.0008, 0.9063], ["O", 0.0138, 0.475, 0.7503], ["O", 0.0983, 0.0855, 0.8029]]}, "definitions": "The barrier for holes is the channel's valence edge less the insulator's, and that for electrons is the insulator's conduction edge less the channel's. By our own rule, the glass's valence edge passes over one filled level for every 20 anions, which in oxides usually puts it 0.2 to 0.7 eV under the highest, and with nitrogen can put it further. Its conduction edge passes over up to as many empty levels that are spread over fewer than ten atoms.", "run_times": ["r²SCAN and HSE06 on the channel's crystal (4 atoms): 11 s on 16 vCPUs (Intel Xeon).", "melt, quench and vibrations of the glass with PET-MAD, 6 runs (129 atoms): 2,273 to 2,385 s each on 4 vCPUs (AMD EPYC).", "r²SCAN relaxation of the glass in the DFT code, 6 runs (129 atoms): 110 to 417 s each on 16 vCPUs (AMD EPYC, Intel Xeon).", "levels of the glass in the DFT code, once with HSE06 and twice with dielectric-dependent PBE0, 6 runs (129 atoms): 195 to 565 s each on 16 vCPUs (Intel Xeon).", "melt and quench of the insulator on the channel with PET-MAD, 10 runs (314 atoms): 904 to 1,890 s each on 16 vCPUs (AMD EPYC, Intel Xeon).", "r²SCAN relaxation of the stack in the DFT code, 10 runs (404 atoms): 297 to 702 s each on 16 vCPUs (AMD EPYC, Intel Xeon)."]}